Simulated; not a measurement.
{"formula": "Ti2Rh2SbAs", "space_group": "Pm", "property": "point defect", "of": {"defect": "Ge on As's site", "site": ["As", "1a", 0.2455, 0, 0.2447]}, "method": {"name": "HSE06 supercell at one k-point, with the atoms held where r²SCAN left them after a search in PBEsol, and corrected for its size", "program": "VASP 6.6.1, with our DFT code for the band gap and the permittivities, and pydefect 0.10.1 for the correction"}, "notes": ["This method can miss carriers that trap themselves on low-spin Co in its oxides, so it may miss one on Rh here, and a shallow level may in truth be deep.", "Only the nearest neighbours are listed, so longer bonds may be left out.", "A shallow level's depth isn't the hybrid's own, since the model takes its mass and permittivity from the study in r²SCAN."], "caution": "Some of these results are doubtful; see the notes after them.", "structure": {"cell": {"a": 10.365, "b": 4.228, "c": 10.377, "beta": 109.5}, "sites": [["Ti", "1a", 0, 0, 0], ["Ti", "1a", 0.242, 0, 0.7521], ["Ti", "1a", 0.4932, 0, 0.4865], ["Ti", "1a", 0.7484, 0, 0.2462], ["Ti", "1b", 0.1203, 0.5, 0.363], ["Ti", "1b", 0.3678, 0.5, 0.1224], ["Ti", "1b", 0.6268, 0.5, 0.8768], ["Ti", "1b", 0.8684, 0.5, 0.6208], ["Rh", "1a", 0.2417, 0, 0.9986], ["Rh", "1a", 0.4967, 0, 0.7472], ["Rh", "1a", 0.7386, 0, 0.4892], ["Rh", "1a", 0.9984, 0, 0.2416], ["Rh", "1b", 0.1186, 0.5, 0.6287], ["Rh", "1b", 0.3684, 0.5, 0.3623], ["Rh", "1b", 0.6286, 0.5, 0.1279], ["Rh", "1b", 0.8779, 0.5, 0.8781], ["Sb", "1a", 0.4963, 0, 0.9988], ["Sb", "1a", 0.7474, 0, 0.7461], ["Sb", "1a", 0.9955, 0, 0.4949], ["Sb", "1b", 0.3691, 0.5, 0.6189], ["As", "1a", 0.2455, 0, 0.2447], ["As", "1b", 0.1212, 0.5, 0.8745], ["As", "1b", 0.6196, 0.5, 0.3692], ["As", "1b", 0.8733, 0.5, 0.1222]], "relaxed_in": "r²SCAN", "starting_structure": "a calculated one from the Open Quantum Materials Database"}, "values": {"host_band_gap_eV": 1.5, "stable_charges": [0, -1], "transition_levels": [{"charges": "0/-1", "above_valence_band_eV": 0.02, "below_conduction_band_eV": 1.48, "kind": "shallow acceptor"}]}, "ground_state": {"method": "r²SCAN", "program": "our DFT code", "energy_above_hull_meV_per_atom": 18, "magnetic_order": "none"}, "notes_on_the_results": {"notes": ["Charges from +1 to −1 were calculated, in a supercell of 72 atoms whose images lie 10.4 Å apart. There, at one mean-value k-point, away from Γ, VASP relaxed ten defect structures with PBEsol, and then, with r²SCAN, the best at each charge that the defect held. A relaxation stops, often at its first step in the second functional, once it is predicted to gain under 4 meV more in the first or 8 meV in the second, and that gain is counted. One that runs out of steps may have up to 50 meV left. The size correction (after Kumagai and Oba) uses a static permittivity of 25 to 26 by axis. Of three sites it is on the one that is lowest at a charge of −1, by 0.04 and 0.05 eV in PBEsol. Its other charges were started only there, and on another site its levels may differ. Of the four sites that As has, only three were calculated.", "VASP then ran HSE06 on two of the defect's structures and on the perfect cell, with the atoms held. Those are the states that were stable in r²SCAN or might become so, and the hybrid hasn't tested any other charge. The valence-band top is the perfect cell's highest level, moved by r²SCAN's step from its k-point to the true top, and the gap of 1.5 eV is HSE06's by our DFT code. These values leave out spin–orbit coupling, which narrows the ground state's gap by 0.04 eV.", "As the Fermi level rises through the gap, the defect's charge goes from 0 to −1. (0/−1) is shallow: no deeper state of its hole was found, and a hydrogen-like model with a calculated band mass of 0.88 free-electron masses binds it by roughly 0.018 eV. No positive state was found to be stable in the gap.", "Counting from the valence-band top, the study from r²SCAN's energies, in the same gap, has (0/−1) shallow, about 0.018 eV from the valence-band top by a hydrogen-like model.", "At a charge of −1, it has 4 Rh at 2.57 Å and 6 Ti at 2.91 to 2.94 Å, where As had 4 Rh at 2.55 Å and 6 Ti at 2.93 to 2.96 Å.", "In HSE06 some of the charge is in a band at a charge of 0, so that state is left out.", "These further numbers aren't settled. A state at a charge of 0 isn't counted, since some of the charge is in a band. If it is counted, then by HSE06's own states, at 0 and −1, (0/−1) lies 0.02 eV inside the valence band. The energy of so spread a hole depends on the cell. At its one k-point, the perfect crystal's highest filled level lies 0.23 eV below the valence-band top, and the hole gains up to 0.10 eV by exchange with itself.", "The remaining notes are on the crystal's structure and ground state.", "Without spin–orbit coupling, a narrow gap in r²SCAN of a compound of Sb, Te, Hg or Tl can be too wide as well as too narrow."], "on_the_method": {"known_error": "Only two deep acceptors' levels were checked, which were 0.06 and 0.13 eV deeper than measured."}}, "run_times": {"this_property": ["Our DFT code, r²SCAN single point (24 atoms, 24 k-points): 48 s on 4 vCPUs (Intel Xeon).", "Our DFT code, HSE06 single point with band energies (24 atoms, 48 k-points, bands at 3 k-points): 10 min on 32 vCPUs (Intel Xeon).", "Our DFT code, r²SCAN single point with band energies (24 atoms, 48 k-points, bands at 4 k-points): 10 s on 16 vCPUs (AMD EPYC).", "Our DFT code, r²SCAN DFPT Γ-point phonons, permittivity and Born charges with their ground state (24 atoms, 60 k-points, further k-points of its own for the field's response): 14 min on 16 vCPUs (Intel Xeon).", "pydefect, finite-size charge corrections, 10 runs: 2 to 4 s each on 4 vCPUs, summing to 26 s.", "Its runs, timed or not, include those on the perfect crystal, and the semilocal search for the defect's structures."]}}